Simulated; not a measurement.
{"reaction": "Hf(MeCp)2Me(OMe) + H2O → Hf(MeCp)Me(OH)(OMe) + MeCpH", "what": "Exchange of MeCp in methoxo(methyl)bis(methylcyclopentadienyl)hafnium with H2O, in the gas", "ligands": {"MeCp": "methylcyclopentadienyl", "Me": "methyl", "OMe": "methoxo", "OH": "hydroxo"}, "about": "Each species is calculated as one uncharged molecule in vacuum, in its lowest form found, whatever its form in a real solid, liquid or vapour. Molecules are chosen to fill series, and some have never been made.", "series": ["Exchange of MeCp in Hf(MeCp)2Me(OMe) with a co-reactant, in the gas"], "method": {"program": "The DFT code, in Gaussian basis sets, with all electrons and scalar relativity (X2C).", "structures": "Shapes, conformers and spins were searched with the learned potential OrbMol-v2. The lowest few of each spin were then relaxed in PBE0-D3(BJ), which also gave the harmonic vibrations. That used x2c-TZVPPall on C and H, and the energies' basis on other atoms.", "energies": "Single points on those structures, each with a search for lower electronic states, in x2c-TZVPPall (quadruple zeta from K on) with added diffuse functions, and with no counterpoise correction. Open shells are unrestricted, and so is a singlet where that lowers it. Each species has the spin that is lowest in ωB97M-V, which is the main method. ωB97M(2) is a double hybrid.", "CCSD(T)": "On restricted Hartree–Fock orbitals, in x2c-TZVPPall, plus MP2's change on going to x2c-QZVPPall with added diffuse functions. Hf to Hg instead have cc-pwCVTZ-PP and cc-pwCVQZ-PP, with core potentials. The valence is correlated, with any shells just under it, and the rest is frozen. It isn't extrapolated to a complete basis.", "thermal_terms": "An ideal gas at 1 bar, of rigid rotors with PBE0-D3(BJ)'s unscaled harmonic vibrations. The entropy of modes under about 100 cm⁻¹ is damped by Grimme's formula. Only one conformer counts, so entropies and free energies of floppy molecules are rough. All the methods share these terms, and the spin–orbit shift.", "charges_and_bond_orders": "Intrinsic charges and spin populations come from the DFT code's own form of intrinsic atomic orbitals, and bond orders are Wiberg–Mayer indices in similar orbitals.", "spin_orbit_coupling": "Its shift is that of self-consistent two-component PBE0, in a triple-zeta basis with spin–orbit core potentials on heavy atoms. A light degenerate radical has its first-order lowering instead, and a free F, Cl or Br atom has its hydride's shift plus that lowering (an atom's from the DFT code's built-in PBE atom)."}, "check_against_measurements": "This reaction counts as unchecked, as the check had too few cases like it. On 30 measured exchange enthalpies (nearly all the mean, per ligand, of replacing all of a centre's halides, methyls or hydrides with HF or water), ωB97M-V is off by a mean of 5 kJ/mol (11%), and passes the marks that were set beforehand.", "check_of_the_search": "Of 139 random reactions that were searched again, with 2.5 times the effort and other random starts, 0 of 263 species and 2 of 32 saddles came out over 4 kJ/mol lower. The largest fall in a barrier was 41 kJ/mol (13%). The reaction enthalpies moved by a mean of 0.1 kJ/mol (0.04%). That leaves out 1 whose repeat hadn't ended.", "products_less_reactants": {"enthalpy_at_298_K_kJ_per_mol": {"ωB97M-V": 13.1, "PBE0-D3(BJ)": 10.5, "r²SCAN-D4": 0.9, "ωB97M(2)": 24.8, "CCSD(T)": 8.9}, "agreement": "The 5 values leave its sign open, as at least one is within 4 kJ/mol of zero. They span 24 kJ/mol, or 183% of ωB97M-V's.", "its_parts_kJ_per_mol": {"ωB97M-V electronic energy": 18.5, "spin–orbit shift": -0.2, "PBE0-D3(BJ) zero-point energy": -3.8, "heating to 298 K": -1.4}, "PBE0-D3(BJ)_entropy_at_298_K_J_per_mol_K": 65, "ωB97M-V_Gibbs_energy_at_1_bar_kJ_per_mol": {"298 K": -6, "500 K": -20, "700 K": -33}, "D3(BJ)_dispersion's_part_of_PBE0's_value_kJ_per_mol": 23.3}, "barrier": {"path": "One step, in the reactant's spin, in which one molecule of the co-reactant binds to the centre, and passes a hydrogen to the leaving ligand's donor atom. No other mechanism was searched, and one may be faster. Any complex of the two reactants isn't calculated here. Where a Lewis acid meets a base such as NH3 or H2O, the barrier from their complex can be higher by 100 kJ/mol or more.", "search": "It's the lowest found in 32 tries with the learned potential OrbMol-v2, refined in PBE0-D3(BJ). Only the potential's own saddle, which lies close by, was followed downhill to both sides.", "check_against_measurements": "This kind of step is unchecked, as the check had no such case. A check on 9 measured activation energies (of β-hydride elimination from alkyls of B, Al and Ga, and of the decay of SiH4, Si2H6 and GeH4) missed its marks, as only 5 gave a saddle in PBE0. With ωB97M-V added for such saddles, 9 of the same cases give one, and ωB97M-V is off by a mean of 10 kJ/mol (6.3%), and most on Si2H6, whose saddle lies under its products. Its changes between like molecules are 83% off, and too few are clear for a verdict.", "from_the_separate_reactants_to_the_saddle_without_tunnelling": {"enthalpy_at_298_K_kJ_per_mol": {"ωB97M-V": 81.2, "PBE0-D3(BJ)": 69.9, "r²SCAN-D4": 56.7, "ωB97M(2)": 90.0, "CCSD(T)": 83.9}, "agreement": "The 5 values agree on its sign. They span 33 kJ/mol, or 41% of ωB97M-V's.", "its_parts_kJ_per_mol": {"ωB97M-V electronic energy": 93.1, "spin–orbit shift": -0.2, "PBE0-D3(BJ) zero-point energy": -7.6, "heating to 298 K": -4.1}, "PBE0-D3(BJ)_entropy_at_298_K_J_per_mol_K": -148, "ωB97M-V_Gibbs_energy_at_1_bar_kJ_per_mol": {"298 K": 125, "500 K": 157, "700 K": 189}, "D3(BJ)_dispersion's_part_of_PBE0's_value_kJ_per_mol": -6.3}, "saddle_in_PBE0-D3(BJ)": {"imaginary_wavenumber_cm⁻¹": 969, "breaking": [{"bond": "O–H", "length_Å": 1.312, "order": 0.34}, {"bond": "Hf–C", "length_Å": 3.77, "order": 0.03}], "forming": [{"bond": "C–H", "length_Å": 1.321, "order": 0.43}, {"bond": "Hf–O", "length_Å": 2.107, "order": 0.59}], "moving_hydrogen's_intrinsic_charge_e": 0.32, "centre's_intrinsic_charge_e": 1.48, "atoms_Å": "Hf 0.000 0.000 0.000; C 2.463 -0.432 -0.135; C 1.854 -1.636 0.285; C 2.034 -2.301 1.608; C 1.060 -2.095 -0.793; C 1.189 -1.190 -1.869; C 2.060 -0.163 -1.461; H 3.102 0.188 0.475; H 1.152 -2.878 1.886; H 2.221 -1.569 2.394; H 2.885 -2.986 1.580; H 0.446 -2.984 -0.783; H 0.692 -1.263 -2.822; H 2.351 0.694 -2.049; C 0.697 3.567 1.000; C -0.732 3.667 0.777; C -1.703 4.264 1.733; C -1.017 3.007 -0.390; C 0.215 2.553 -0.981; C 1.260 2.972 -0.179; H 1.252 4.202 1.681; H -1.508 5.329 1.888; H -1.645 3.787 2.717; H -2.726 4.158 1.371; H -2.003 2.845 -0.800; H 0.309 2.112 -1.963; H 2.314 2.808 -0.355; C -1.580 0.080 -1.608; H -1.847 -0.953 -1.865; H -1.352 0.593 -2.547; H -2.486 0.540 -1.198; C -1.889 -2.246 1.305; O -1.166 -1.091 1.064; H -2.750 -2.313 0.631; H -2.261 -2.260 2.335; H -1.274 -3.142 1.157; O 0.412 1.091 1.755; H 0.591 2.376 1.560; H -0.184 0.902 2.481"}}, "rates": {"method": "Transition-state theory for this one path, with no tunnelling or recrossing, for a free precursor molecule in 100 Pa of the co-reactant. It's capped where the step or its reverse would outrun the collisions of hard spheres 5 Å across. Where the two bind by over about 90 kJ/mol, most of the precursor can be held as their complex, and reacts more slowly than this. It's the forward rate alone, in the high-pressure limit, so a small molecule at a reactor's pressure can be far slower, and a surface far faster. The rates aren't checked against measurements, and an error of 10 kJ/mol changes one 8-fold at 300 °C. The methods share their entropies, whose error can be tenfold too, and isn't in the spread.", "200 °C": {"log10_of_the_rate_per_s": {"ωB97M-V": -6.9, "PBE0-D3(BJ)": -5.6, "r²SCAN-D4": -4.2, "ωB97M(2)": -7.9, "CCSD(T)": -7.2}, "spread_across_methods_in_powers_of_ten": 3.7, "in_ωB97M-V": {"set_by": "the saddle", "ΔH_kJ_per_mol": 82, "log10_of_the_prefactor_of_exp(−ΔH/RT)_per_s": 2.1}}, "300 °C": {"log10_of_the_rate_per_s": {"ωB97M-V": -5.3, "PBE0-D3(BJ)": -4.3, "r²SCAN-D4": -3.1, "ωB97M(2)": -6.1, "CCSD(T)": -5.5}, "spread_across_methods_in_powers_of_ten": 3.0, "in_ωB97M-V": {"set_by": "the saddle", "ΔH_kJ_per_mol": 83, "log10_of_the_prefactor_of_exp(−ΔH/RT)_per_s": 2.2}}, "400 °C": {"log10_of_the_rate_per_s": {"ωB97M-V": -4.2, "PBE0-D3(BJ)": -3.3, "r²SCAN-D4": -2.3, "ωB97M(2)": -4.9, "CCSD(T)": -4.4}, "spread_across_methods_in_powers_of_ten": 2.6, "in_ωB97M-V": {"set_by": "the saddle", "ΔH_kJ_per_mol": 84, "log10_of_the_prefactor_of_exp(−ΔH/RT)_per_s": 2.3}}}, "species": [{"species": "Hf(MeCp)2Me(OMe)", "name": "methoxo(methyl)bis(methylcyclopentadienyl)hafnium", "formula": "C14H20HfO", "spin": "singlet", "starts_relaxed": {"by the learned potential": 32, "by DFT, until clearly higher": 2}, "in_PBE0-D3(BJ)": {"bonds_to_the_centre": [{"ligand": "MeCp", "count": 1, "binds": "by 5 of its 5 possible donor atoms", "distances_Å": {"Hf–C": [2.508, 2.51, 2.52, 2.522, 2.525]}, "sum_of_those_bonds'_orders": 1.16, "ligand's_intrinsic_charge_e": -0.29}, {"ligand": "MeCp", "count": 1, "binds": "by 5 of its 5 possible donor atoms", "distances_Å": {"Hf–C": [2.5, 2.523, 2.529, 2.535, 2.554]}, "sum_of_those_bonds'_orders": 1.14, "ligand's_intrinsic_charge_e": -0.3}, {"ligand": "Me", "count": 1, "distances_Å": {"Hf–C": 2.26}, "bond_order": 0.82, "relaxed_force_constant_N_per_m": 170, "ligand's_intrinsic_charge_e": -0.39}, {"ligand": "OMe", "count": 1, "distances_Å": {"Hf–O": 1.934}, "bond_order": 0.99, "relaxed_force_constant_N_per_m": 313, "ligand's_intrinsic_charge_e": -0.36}], "angles_degrees": {"C–Hf–MeCp": [104, 105], "C–Hf–O": [97], "MeCp–Hf–MeCp": [130], "MeCp–Hf–O": [107, 109]}, "centre's_charge_e": {"intrinsic": 1.33, "Bader": 2.29}, "dipole_moment_D": 2.04, "highest_filled_level_eV": -6.29, "orbital_gap_eV": 6.01, "zero_point_energy_kJ_per_mol": 790.4, "entropy_at_298_K_J_per_mol_K": 582, "strongest_harmonic_infrared_bands_[cm⁻¹,km/mol]": [[811, 141], [822, 84], [1224, 367], [2979, 123], [3051, 102]], "atoms_Å": "Hf 0.000 0.000 0.000; C 2.431 -0.615 0.109; C 1.762 -1.563 0.911; C 1.928 -1.745 2.382; C 0.950 -2.336 0.046; C 1.121 -1.867 -1.270; C 2.034 -0.794 -1.234; H 3.131 0.123 0.471; H 0.998 -2.056 2.857; H 2.259 -0.822 2.861; H 2.678 -2.512 2.593; H 0.292 -3.135 0.352; H 0.623 -2.244 -2.148; H 2.366 -0.215 -2.081; C 0.967 2.083 0.989; C -0.403 2.140 1.335; C -0.972 2.070 2.710; C -1.127 2.266 0.137; C -0.213 2.337 -0.942; C 1.083 2.240 -0.415; H 1.783 1.994 1.690; H -0.298 1.550 3.392; H -1.924 1.540 2.711; H -1.139 3.074 3.108; H -2.204 2.282 0.055; H -0.473 2.430 -1.985; H 2.003 2.256 -0.978; C -1.355 -0.337 -1.777; H -1.679 -1.383 -1.809; H -0.898 -0.114 -2.747; H -2.256 0.278 -1.695; C -1.746 -1.641 2.180; O -1.209 -0.683 1.346; H -1.254 -2.616 2.062; H -2.812 -1.782 1.966; H -1.654 -1.343 3.232"}}, {"species": "H2O", "name": "water", "formula": "H2O", "smiles": "O", "spin": "singlet"}, {"species": "Hf(MeCp)Me(OH)(OMe)", "name": "hydroxo(methoxo)(methyl)(methylcyclopentadienyl)hafnium", "formula": "C8H14HfO2", "spin": "singlet", "starts_relaxed": {"by the learned potential": 32, "by DFT, until clearly higher": 4}, "in_PBE0-D3(BJ)": {"bonds_to_the_centre": [{"ligand": "MeCp", "count": 1, "binds": "by 5 of its 5 possible donor atoms", "distances_Å": {"Hf–C": [2.497, 2.501, 2.511, 2.516, 2.527]}, "sum_of_those_bonds'_orders": 1.09, "ligand's_intrinsic_charge_e": -0.35}, {"ligand": "Me", "count": 1, "distances_Å": {"Hf–C": 2.231}, "bond_order": 0.83, "relaxed_force_constant_N_per_m": 185, "ligand's_intrinsic_charge_e": -0.41}, {"ligand": "OH", "count": 1, "distances_Å": {"Hf–O": 1.93}, "bond_order": 1.03, "relaxed_force_constant_N_per_m": 303, "ligand's_intrinsic_charge_e": -0.37}, {"ligand": "OMe", "count": 1, "distances_Å": {"Hf–O": 1.912}, "bond_order": 1.03, "relaxed_force_constant_N_per_m": 376, "ligand's_intrinsic_charge_e": -0.34}], "angles_degrees": {"C–Hf–MeCp": [109], "C–Hf–O": [102, 103], "MeCp–Hf–O": [116, 119], "O–Hf–O": [107]}, "centre's_charge_e": {"intrinsic": 1.47, "Bader": 2.45}, "dipole_moment_D": 2.16, "highest_filled_level_eV": -6.91, "orbital_gap_eV": 6.62, "zero_point_energy_kJ_per_mol": 526.5, "entropy_at_298_K_J_per_mol_K": 523, "strongest_harmonic_infrared_bands_[cm⁻¹,km/mol]": [[340, 160], [667, 100], [1233, 422], [2996, 108], [4020, 164]], "atoms_Å": "Hf 0.000 0.000 0.000; C 1.601 1.219 -1.485; C 0.398 1.956 -1.549; C -0.468 2.139 -2.751; C 0.172 2.496 -0.262; C 1.234 2.107 0.583; C 2.118 1.311 -0.172; H 2.040 0.664 -2.301; H -1.515 2.258 -2.471; H -0.395 1.288 -3.428; H -0.173 3.032 -3.309; H -0.676 3.099 0.022; H 1.334 2.350 1.631; H 3.019 0.840 0.190; C -2.076 0.570 0.585; H -2.114 1.219 1.466; H -2.634 1.071 -0.212; H -2.621 -0.348 0.835; O 0.607 -1.011 1.528; H 1.186 -1.103 2.276; C -0.332 -1.872 -2.646; O -0.330 -1.246 -1.412; H -0.046 -2.925 -2.547; H -1.329 -1.832 -3.097; H 0.373 -1.394 -3.338"}}, {"species": "MeCpH", "name": "1-methylcyclopentadiene", "formula": "C6H8", "smiles": "CC1=CC=CC1", "spin": "singlet"}], "run_times": ["search over shapes, conformers and spins, with the learned potential OrbMol-v2, 4 runs (3 to 36 atoms): 13 to 341 s each on 4 vCPUs (AMD EPYC).", "PBE0-D3(BJ) relaxations and vibrations, in the DFT code, 2 runs (25 to 36 atoms): 605 to 785 s each on 16 vCPUs (AMD EPYC).", "single points in four functionals, with PBE0's charges and bond orders, in the DFT code, 3 runs (25 to 39 atoms): 108 to 255 s each on 16 vCPUs (AMD EPYC).", "PBE0-D3(BJ) relaxations and vibrations, in the DFT code, 2 runs (3 to 14 atoms): 7 to 38 s each on 4 vCPUs (AMD EPYC).", "single points in four functionals, with PBE0's charges and bond orders, in the DFT code, 2 runs (3 to 14 atoms): 13 to 54 s each on 4 vCPUs (AMD EPYC).", "PBE0 single points without and with spin–orbit coupling, in the DFT code, 2 runs (36 to 39 atoms): 19 to 22 s each on 16 vCPUs (AMD EPYC).", "CCSD(T) in a triple-zeta basis, and MP2 in a quadruple-zeta one, in the DFT code, 3 runs (25 to 39 atoms): 43 to 204 s each on one H200.", "PBE0 single points without and with spin–orbit coupling, in the DFT code, 2 runs (3 to 14 atoms): 3 to 6 s each on 4 vCPUs (AMD EPYC).", "CCSD(T) in a triple-zeta basis, and MP2 in a quadruple-zeta one, in the DFT code (3 atoms): 3 s on 4 vCPUs (AMD EPYC).", "PBE0 single points without and with spin–orbit coupling, in the DFT code (25 atoms): 16 s on 8 vCPUs (AMD EPYC).", "CCSD(T) in a triple-zeta basis, and MP2 in a quadruple-zeta one, in the DFT code (14 atoms): 27 s on 16 vCPUs (AMD EPYC).", "search for the saddle point, with the learned potential OrbMol-v2 (39 atoms): 1,784 s on 4 vCPUs (AMD EPYC).", "PBE0-D3(BJ) saddle search and vibrations, in the DFT code (39 atoms): 413 s on 16 vCPUs (AMD EPYC)."]}